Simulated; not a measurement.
{"formula": "SiC", "space_group": "P6_3mc", "property": "electronic permittivity and Born charges", "method": {"name": "HSE06 perturbation theory, with the ions held, on the structure from r²SCAN", "program": "dft", "known_error": "In our tests of HSE06 on 19 crystals without moments, the electronic permittivity was typically 2% from the measured one, and at worst 35% too low."}, "notes": ["The indices and the reflectance, at normal incidence, hold well below the gap and above the vibrations, and the polarisability is by Clausius and Mossotti's relation. A single permittivity is a mean over directions, and the single index and the reflectance follow from the mean electronic permittivity. The principal indices are listed lowest first, and the birefringence is their spread.", "Tensors have x along a and y in the plane of a and b, and a Born tensor is that of the atom at its site's listed position, with a row for each direction of the field. An element's sites are numbered in the structure's order.", "The structure's stability wasn't tested in HSE06.", "The remaining notes are on the crystal's structure and ground state.", "The gap in r²SCAN is typically 20 to 30% too narrow, by our tests."], "caution": "The crystal's structure or ground state is in some doubt; see the notes after the results.", "values": {"electronic_permittivity": 6.45, "refractive_index": 2.54, "principal_refractive_indices": [2.529, 2.529, 2.562], "birefringence": 0.032, "reflectance_below_the_gap": 0.189, "electronic_polarisability_Å3_per_formula_unit": 3.18, "electronic_permittivity_tensor": [[6.4, 0, 0], [0, 6.4, 0], [0, 0, 6.56]], "born_charges_e": [{"site": "Si1", "mean": 2.68, "tensor": [[2.7, 0, 0], [0, 2.7, 0], [0, 0, 2.63]]}, {"site": "Si2", "mean": 2.75, "tensor": [[2.73, 0, 0], [0, 2.73, 0], [0, 0, 2.79]]}, {"site": "Si3", "mean": 2.77, "tensor": [[2.71, 0, 0], [0, 2.71, 0], [0, 0, 2.89]]}, {"site": "C1", "mean": -2.73}, {"site": "C2", "mean": -2.74, "tensor": [[-2.7, 0, 0], [0, -2.7, 0], [0, 0, -2.82]]}, {"site": "C3", "mean": -2.73, "tensor": [[-2.71, 0, 0], [0, -2.71, 0], [0, 0, -2.77]]}]}, "measured": ["The measured electronic permittivity is 6.7, along c, from refractive index data (quoted by Burin et al., arXiv:2410.06798, 2024).", "The measured electronic permittivity is 6.52, in the basal plane, from refractive index data (quoted by Burin et al., arXiv:2410.06798, 2024).", "The measured refractive index is about 2.585, for light polarised along c, extrapolated to long wavelengths from 467 to 691 nm, at 300 K (quoted by the Ioffe Institute's archive of semiconductors).", "The measured refractive index is about 2.555, for light polarised in the basal plane, extrapolated to long wavelengths from 467 to 691 nm, at 300 K (quoted by the Ioffe Institute's archive of semiconductors).", "The measured birefringence is 0.043, for yellow sodium light (quoted by Golightly, The Canadian Mineralogist, 1969).", "An index that is measured with visible or near-infrared light lies above its long-wavelength limit, and the more so the nearer the light is to the gap.", "Measured: electronic permittivity 6.52 (6H).", "Measured: electronic permittivity 6.7 (6H, 300 K).", "Measured: refractive index 2.6894 (6H, at 498 nm).", "Measured: refractive index 2.7 (6H).", "Measured: refractive index 2.58 (6H)."], "structure": {"cell": {"a": 3.079, "c": 15.106}, "sites": [["Si", "2a", 0, 0, 0], ["Si", "2b", "1/3", "2/3", 0.1668], ["Si", "2b", "1/3", "2/3", 0.8333], ["C", "2a", 0, 0, 0.3746], ["C", "2b", "1/3", "2/3", 0.0418], ["C", "2b", "1/3", "2/3", 0.7083]], "relaxed_in": "r²SCAN", "starting_structure": "a measured one from the Crystallography Open Database"}, "ground_state": {"method": "r²SCAN", "program": "dft", "energy_above_hull_meV_per_atom": 0, "magnetic_order": "none"}, "notes_on_the_results": {"notes": ["The remaining notes are on the crystal's structure and ground state.", "One structure of this formula that might lie lower, SiC (a second form in space group R3m, with 98 atoms in its primitive cell), went uncalculated, so the energy above the hull may be too low."]}, "run_times": {"this_property": ["HSE06 single point (12 atoms, 25 k-points): 5 s on 16 vCPUs (AMD EPYC).", "HSE06 DFPT permittivity and Born charges with their ground state (12 atoms, 25 k-points, 200-point k-mesh for the field's response in a reduced basis, 16-point k-mesh for the exact exchange in that response): 4.0 min on 16 vCPUs (AMD EPYC).", "Together these used 66 vCPU-minutes."]}}